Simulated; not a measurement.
{"formula": "Mg2RhAg", "space_group": "Fm-3m", "property": "relaxed structure and formation energy", "method": {"name": "r²SCAN", "program": "dft", "known_error": "On alloys and other crystals with few anions or none in our tests, it missed measured formation enthalpies by 0.05 eV per atom and volumes by 1.5% on average. Its competing phases and elements may have used any of our builds. Put on one zero, their energies agreed within 0.13 meV per atom in nine of ten, but about one magnetic run in fifty ended in another state."}, "notes": ["A learned potential took the relaxation's first steps, and DFT finished it. No distortion of lower symmetry was looked for, except any that an order of spins or orbitals brings, so the crystal may be unstable against one.", "The hull is built from a list of measured and predicted phases of these elements, in the same method. Most of those were relaxed by a learned potential and then loosely by DFT, which in a few left the potential's cell as it was.", "In our tests the cohesive energies of 22 transition metals missed by 0.4 eV per atom on average, and a compound carries its elements' errors in proportion.", "The states at the Fermi level are averaged over about 0.1 eV.", "The formation energy is relative to hcp Mg, fcc Rh and fcc Ag.", "The relaxed crystal is itself among the listed phases, one from the Materials Project."], "caution": "Some of these results are doubtful; see the notes after them.", "structure": {"cell": {"a": 6.359}, "sites": [["Mg", "8c", 0.25, 0.25, 0.25], ["Rh", "4a", 0, 0, 0], ["Ag", "4b", 0.5, 0.5, 0.5]], "relaxed_in": "r²SCAN", "before_relaxation": {"source": "a calculated one from the Materials Project", "space_group": "Fm-3m", "cell": {"a": 6.358}, "sites": [["Mg", "8c", 0.25, 0.25, 0.25], ["Rh", "4a", 0, 0, 0], ["Ag", "4b", 0.5, 0.5, 0.5]]}}, "values": {"formation_energy_eV_per_atom": -0.36, "energy_above_hull_meV_per_atom": 22, "cohesive_energy_eV_per_atom": 3.29, "band_gap_eV": 0.0, "states_at_fermi_level_per_eV_per_atom": 0.37, "unenhanced_sommerfeld_coefficient_mJ_per_K2_per_mol_of_atoms": 0.87, "density_g_per_cm3": 6.7, "volume_Å3_per_atom": 16.07, "magnetic_order": "none", "dimensions_of_bonding": 3, "is_polar": false, "nearest_neighbours_Å": {"Mg–Ag": 2.75, "Mg–Rh": 2.75}, "neighbours": {"Mg": "4 Ag at 2.75 Å, 4 Rh at 2.75 Å and 6 Mg at 3.18 Å", "Rh": "8 Mg at 2.75 Å and 6 Ag at 3.18 Å", "Ag": "8 Mg at 2.75 Å and 6 Rh at 3.18 Å"}, "lowest_mixture_of_other_formulas": [{"formula": "Mg3Rh2Ag", "space_group": "Cmmm", "share_of_atoms": 0.75, "formation_energy_eV_per_atom": -0.437, "structure_is_from": "Alexandria"}, {"formula": "MgAg", "space_group": "Pm-3m", "share_of_atoms": 0.25, "formation_energy_eV_per_atom": -0.211, "structure_is_from": "the Materials Project"}], "energy_above_that_mixture_meV_per_atom": 20}, "notes_on_the_results": {"notes": ["The crystal lies 22 meV per atom above another structure of this formula, one from OQMD in space group P4/mmm. That structure has a formation energy of −0.382 eV per atom and 16.3 Å³ per atom, and is listed with 4 atoms in its primitive cell. On its own mesh of k-points, that structure's gap is zero in r²SCAN.", "No lower state came from starting with parallel or opposed spins."]}, "run_times": {"relaxation_and_ground_state": ["The learned potential PET-MAD, first guess at the structure, which DFT may not use (4 atoms): 12 s on 4 vCPUs (Intel Xeon).", "r²SCAN single point, 7 runs: from 5 s (4 atoms, 5×5×5 k-mesh, spin-polarised) to 12 s (8 atoms, 256 k-points, spin-polarised, light settings) on 4 vCPUs (AMD EPYC), summing to 51 s.", "r²SCAN relaxation, 2 runs (4 atoms): 8 s (9×9×9 k-mesh, 5 steps) and 15 s (15×15×15 k-mesh, 4 steps) on 4 vCPUs (AMD EPYC).", "r²SCAN single point with band energies (4 atoms, 9×9×9 k-mesh, bands at 132 k-points): 4 s on 4 vCPUs (AMD EPYC).", "Together these used 6.0 vCPU-minutes."]}}